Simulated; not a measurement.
{"step": "cyclo[CH2CH2CH2CH2CH]* → cyclo[CH2CH2CH2CHCH]* + H*", "face": "Ni(111)", "about": "Part of a network of reactions for the thermal atomic layer deposition of Ni on itself. The slab was cut from the crystal at rev-vdW-DF2's lattice (a = 3.497 Å), and is 6.1 Å thick, with its lowest 50% of atoms held. It's a magnet in rev-vdW-DF2, with up to 0.7 μB on an atom, and the learned potentials that proposed its structures take no spin. In rev-vdW-DF2's tests of this slab with Cl, CO and an adatom, a finer k-mesh than the energies' moved an energy of adsorption by up to 0.01 eV (0.8%), a wider cell (where the site was the same) by 0.007 eV (0.4%), and more held layers by 0.01 eV (0.6%), where the percentages are of those energies' mean size. r²SCAN+rVV10 makes the clean slab a stronger magnet than rev-vdW-DF2 does (0.81 μB an atom against 0.65), and can stand apart on it: counted from CH₄ and H₂, it puts a C atom 0.48 eV higher, against at most 0.13 on the pure metals without spin.", "method": "Plane-wave PAW DFT in our DFT code. rev-vdW-DF2 made the structures and vibrations, from starts that learned potentials proposed, and r²SCAN+rVV10, optB88-vdW and RPBE are single points on those structures. optB88-vdW is close kin to rev-vdW-DF2, so their agreement shows little, and RPBE has no dispersion, so it binds large fragments too weakly. A star marks what is adsorbed. Each fragment is alone in its cell on a clean face, where a film that grows is crowded and rough. Energies are electronic, with no zero-point energy unless they say so. The slab is Ni64, with its lowest 32 atoms held, in a cell of 0.85 nm² by 25 Å, with a dipole correction. Its k-mesh is 2×2 shifted for structures and 3×3 shifted for energies, which are extrapolated from a Gaussian smearing of 0.2 eV. Each energy had a search for lower electronic states. rev-vdW-DF2's also tested for a magnet, and the other methods have spin only where it found one. Wavenumbers are with the slab held still, so by the reduced mass the stretch of a bond to one of its atoms is too low, by up to about half where that atom is much the lighter. Reactants and products are each at their lowest found, and apart, from runs that aren't among those timed here. Atoms count as bonded within 1.22 times the sum of their covalent radii plus 0.1 Å, and hollows of different stacking aren't told apart.", "search": "The learned potential PET-MAD began 18 scans and 40 guesses with the bonds half made, and refined the lowest, which it also tried at 24 other places. Another learned potential climbed from 32 copies of the lowest tops. DFT tried 2 of the lowest paths, and a lower one may exist. Moves between sites and conformers are taken to be faster than the step. One calculator jumped between all these structures, which is the likely cause of any warning on its trajectory's energy.", "known_errors": ["Against 15 barriers of small molecules on Ru, Rh, Ir and NiAl, derived from measurements (three are those of functionals that match molecular beams, one of them RPBE), the mean absolute error was 0.41 eV (46% of the mean size) in rev-vdW-DF2, 0.50 (55%) in r²SCAN+rVV10, 0.35 (39%) in optB88-vdW and 0.16 (18%) in RPBE. On average rev-vdW-DF2 put the 7 from the gas 0.56 eV (77%) too low, the 5 splittings on the surface 0.29 eV (31%) too low and the 3 recombinations 0.28 eV (22%) too high. In rev-vdW-DF2, 29 differences between them of over 0.2 eV (0.87 on average) were 58% off, and 86% had the right sign. So rev-vdW-DF2 missed our pass mark (0.2 eV and 25%, with differences under 50% off and 85% right in sign). RPBE met it. Trends between faces are barely tested. No measured case had a halogen, a precursor or a large ligand, or was on Mo or a silicide.", "A random 162 steps were searched again on PET-MAD alone, about three times as hard and from another seed. In rev-vdW-DF2 its top was over 0.1 eV lower (about 14% of a typical barrier) in 24, and that much higher in 11. Only 10 of the lower ones were converged saddles that lead to the products, and those were at most 0.5 eV lower.", "As a test of the program alone, VASP made r²SCAN+rVV10 single points on the same structures for 1099 steps of smaller fragments without spin. Its barriers differed from our DFT code's by a mean 0.004 eV (0.6% of their mean size), and by at most 0.03."], "outcome": "The top is a saddle that was converged on DFT's forces, with a negative curvature along its mode. DFT relaxations from its two sides gave the structures before and after it. Those could stop at 0.05 eV/Å, so either may be a shelf and no true minimum.", "top_above_the_reactants_eV": {"rev-vdW-DF2": 0.11, "r²SCAN+rVV10": 0.15, "optB88-vdW": 0.15, "RPBE": 0.2, "range": "0.09 eV, 59% of their mean size (0.04 eV without RPBE)"}, "reaction_energy_eV": {"rev-vdW-DF2": -0.49, "r²SCAN+rVV10": -0.48, "optB88-vdW": -0.5, "RPBE": -0.39, "range": "0.11 eV, 24% of their mean size (0.02 eV without RPBE)", "signs": "agree"}, "rates": {"about": "By transition-state theory, at kT/h over the highest in free energy of the top and the two sides, with no tunnelling, diffusion or count of equivalent paths. Where two fragments meet, a constant is per site, and is to be multiplied by both coverages. The adsorbate's atoms vibrate harmonically on a rigid slab, with imaginary modes and those under 50 cm⁻¹ raised to that, which understates the entropy of what is loosely bound.", "°C": [200, 300, 400], "forward": {"rev-vdW-DF2_zero_point_change_to_the_top_eV": -0.12, "rev-vdW-DF2_prefactor_over_the_top_at_300_°C_per_s": "4.9e+12", "log10_rate_constant_per_s": {"rev-vdW-DF2": [12.6, 12.7, 12.8], "r²SCAN+rVV10": [12.2, 12.4, 12.5], "optB88-vdW": [12.2, 12.4, 12.5], "RPBE": [11.7, 11.9, 12.1], "range": [0.9, 0.8, 0.7], "range_without_RPBE": [0.4, 0.3, 0.3]}}, "backward": {"rev-vdW-DF2_zero_point_change_to_the_top_eV": -0.02, "rev-vdW-DF2_prefactor_over_the_top_at_300_°C_per_s": "6.2e+12", "log10_rate_constant_per_s": {"rev-vdW-DF2": [6.5, 7.7, 8.5], "r²SCAN+rVV10": [6.2, 7.4, 8.3], "optB88-vdW": [6.1, 7.3, 8.1], "RPBE": [6.6, 7.7, 8.5], "range": [0.5, 0.4, 0.4], "range_without_RPBE": [0.4, 0.4, 0.4]}}}, "in_rev-vdW-DF2": {"apart": {"cyclo[CH2CH2CH2CH2CH]*": "C to 3 Ni; C to 1 Ni", "cyclo[CH2CH2CH2CHCH]*": "C to 2 Ni; C to 1 Ni", "H*": "H to 3 Ni"}, "along_the_path": {"before": {"eV_against_the_top_on_the_structures_mesh": -0.11, "parting_C12–H13_Å": 1.15, "bonded": "C to 3 Ni; C to 1 Ni (×2); H to 1 Ni"}, "top": {"eV_against_the_top_on_the_structures_mesh": 0.0, "parting_C12–H13_Å": 1.44, "bonded": "C to 2 Ni; C to 1 Ni; H to 1 Ni"}, "after": {"eV_against_the_top_on_the_structures_mesh": -0.39, "parting_C12–H13_Å": 2.28, "bonded": "C to 2 Ni; H to 1 Ni; C to 1 Ni; H to 3 Ni"}}, "at_the_top": {"bonds_to_the_slab_Å": {"C1–Ni(s)": [2.07, 2.17], "C12–Ni(s)": [2.09], "H13–Ni(s)": [1.6]}, "own_bonds_Å": {"C1–C3": 1.54, "C3–C6": 1.53, "C6–C9": 1.53, "C1–C12": 1.49, "C9–C12": 1.53}, "bader_charge_e": -0.22, "bader_charges_e": {"C1": -0.24, "C3": 0.01, "C6": 0.03, "C9": 0.05, "C12": -0.1}, "work_function_eV": {"clean": 5.33, "with_it": 4.08}, "d_band_centre_of_the_bonded_atoms_when_clean_eV": -1.46, "moment_of_the_cell_μB": {"clean": 41.45, "with_it": 40.53}, "largest_move_of_a_slab_atom_Å": 0.19, "wavenumbers_cm-1": "774i 76 82 112 157 189 241 310 425 553 617 714 815 832 867 897 902 981 1006 1025 1066 1084 1133 1147 1179 1192 1221 1260 1286 1294 1412 1415 1429 1559 2609 2684 2808 2917 2925 2987 2998 3006", "structure_Å": "C1 0.00 0.00 1.79; H2 1.00 0.50 1.92; C3 -0.12 -1.33 2.56; H4 0.14 -2.25 1.98; H5 0.61 -1.31 3.39; C6 -1.56 -1.37 3.06; H7 -2.21 -1.80 2.27; H8 -1.69 -2.00 3.96; C9 -1.93 0.10 3.29; H10 -3.01 0.29 3.25; H11 -1.57 0.44 4.28; C12 -1.13 0.86 2.23; H13 -2.16 1.18 1.28; H14 -0.88 1.90 2.46; Ni(s) -1.23 0.45 0.19; Ni(s) 1.26 0.45 0.07"}}, "run_times": ["a search for a fragment's poses with the learned potential PET-MAD (78 atoms): 529 s on 16 vCPUs (AMD EPYC).", "a search for a step's saddles with the learned potential PET-MAD (78 atoms): 840 s on 16 vCPUs (Intel Xeon).", "rev-vdW-DF2 search for a saddle and its ends in our DFT code, with the learned potential PET-MAD choosing the steps (78 atoms): 967 s on 16 vCPUs (AMD EPYC).", "rev-vdW-DF2 relaxation of a slab in our DFT code (64 atoms): 78 s on 16 vCPUs (AMD EPYC).", "rev-vdW-DF2 single point on a slab in our DFT code, with a search for lower electronic states, 3 runs (64 to 78 atoms): 123 to 353 s each on 16 vCPUs (AMD EPYC, Intel Xeon).", "r²SCAN+rVV10 single point on a slab in our DFT code, with a search for lower electronic states, 2 runs (64 to 78 atoms): 859 to 995 s each on 16 vCPUs (AMD EPYC).", "optB88-vdW single point on a slab in our DFT code, with a search for lower electronic states, 2 runs (64 to 78 atoms): 267 to 463 s each on 16 vCPUs (AMD EPYC, Intel Xeon).", "RPBE single point on a slab in our DFT code, with a search for lower electronic states, 2 runs (64 to 78 atoms): 187 s each on 16 vCPUs (AMD EPYC, Intel Xeon).", "searches for saddles and their ends with a learned potential, and not DFT (78 atoms): 14 s on one shared H100.", "rev-vdW-DF2 force constants of an adsorbate by finite differences in our DFT code, 3 runs (78 atoms): 674 to 2,111 s each on 16 vCPUs (AMD EPYC, Intel Xeon)."]}